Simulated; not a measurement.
{"formula": "Li2Ga3SbO8", "space_group": "R-3m", "property": "electric field gradients and quadrupole couplings", "method": {"name": "r²SCAN", "program": "dft", "known_error": "In our tests on 74 crystals, 83 quadrupole couplings of various elements lay typically 10% from the measured ones, and within 25% four times in five, though small ones can be far off."}, "notes": ["The gradients are for atoms at rest. Vzz is the tensor's principal value of largest size. A coupling is the size of eQVzz/h, for the isotope's tabulated quadrupole moment Q (Stone, IAEA, INDC(NDS)-0833, 2021). A site's number counts its element's sites in the structure's order.", "Spin–orbit coupling is left out, which can move the gradients at and beside Sb. In our tests it moved some heavy elements' by next to nothing, and Bi's in Bi₂Se₃ by over half.", "The remaining notes are on the crystal's structure and ground state.", "The gap in r²SCAN is typically 20 to 30% too narrow, by our tests."], "structure": {"cell": {"a": 5.877, "c": 14.786}, "sites": [["Li", "6c", 0, 0, 0.3681], ["Ga", "9d", 0.5, 0, 0.5], ["Sb", "3a", 0, 0, 0], ["O", "6c", 0, 0, 0.2325], ["O", "18h", 0.1525, 0.8475, 0.0848]], "relaxed_in": "r²SCAN", "starting_structure": "a calculated one, made by putting other elements into a structure from the Materials Project or the Crystallography Open Database and relaxing it with the learned potential PET-OMat"}, "values": {"sites": {"Li": {"Vzz_1e21_V_per_m2": -0.038, "asymmetry": 0.0, "isotope": "7Li", "quadrupole_coupling_size_MHz": 0.037, "highest_NQR_line_MHz": 0.019}, "Ga": {"Vzz_1e21_V_per_m2": -6.06, "asymmetry": 0.59, "isotope": "69Ga", "quadrupole_coupling_size_MHz": 25.0, "highest_NQR_line_MHz": 13.2}, "Sb": {"Vzz_1e21_V_per_m2": -6.51, "asymmetry": 0.0, "Vzz_axis": "along c", "isotope": "121Sb", "quadrupole_coupling_size_MHz": 85.4, "highest_NQR_line_MHz": 25.6}, "O1": {"Vzz_1e21_V_per_m2": -3.7, "asymmetry": 0.0, "isotope": "17O", "quadrupole_coupling_size_MHz": 2.29, "highest_NQR_line_MHz": 0.688}, "O2": {"Vzz_1e21_V_per_m2": 5.76, "asymmetry": 0.58, "isotope": "17O", "quadrupole_coupling_size_MHz": 3.56, "highest_NQR_line_MHz": 1.01}}}, "ground_state": {"method": "r²SCAN", "program": "dft", "energy_above_hull_meV_per_atom": 20, "magnetic_order": "none"}, "notes_on_the_results": {"notes": ["By Löwdin's projections, Sb's p orbital along the axis of Vzz holds 0.59 electrons, and the two across it 0.59 each on average. These counts move charge from anions to cations, so they compare only between sites with like neighbours, and to about 0.03 electron. In our tests an imbalance of under 0.2 electron followed the gradient poorly."]}, "run_times": {"this_property": ["r²SCAN single point with electric field gradients (14 atoms, 320 k-points): 14 s on 4 vCPUs (Intel Xeon).", "r²SCAN single point (14 atoms, 320 k-points): 18 s on 4 vCPUs (Intel Xeon).", "Together these used 2.1 vCPU-minutes."]}}